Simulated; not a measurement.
{"material": "amorphous As₂₀Te₈₀", "nominal_atomic_percent": {"As": 20.0, "Te": 80.0}, "how_its_cells_were_made": "A learned potential (a NEP) cooled 6 melts of about 100 atoms (starting temperature 1200 K) at 0.7 K/ps, under 0.3 GPa, and another, PET-MAD, annealed them. VASP, in r²SCAN+rVV10 without spin, then relaxed each glass's atoms and volume at 0 K. The melts were cooled under a load, which was chosen to bring six trial glasses near their measured densities. So fast a quench leaves more disorder than a real glass has, and the composition may really crystallise or unmix.", "cells": 6, "density": {"method": "The volume that VASP's r²SCAN+rVV10 gave after the learned potential's quench.", "known_error": "It was about 4% under the measured density in 32 chalcogenide glasses and films.", "g_per_cm3": 5.64}, "thermal_conductivity": {"method": "Calculated by the harmonic theory of Allen and Feldman, in r²SCAN+rVV10 without spin, by our plane-wave PAW DFT code. That relaxed each cell's atoms again at its volume, to 0.003 eV/Å, and found its force constants by perturbation theory, at 300 eV and Γ. They were interpolated to 4×4×4 wavevectors. The long-ranged forces of the Born charges are left out in every cell, and the levels there are smeared by 0.05 eV. A mode's diffusivity sums its couplings to the others by the heat flux, and we gave that sum's delta function a Gaussian's standard deviation of 0.26 to 0.27 meV, which is four spacings of the lower half of the modes. The modes have Bose–Einstein statistics, and the structure is frozen at every temperature. Anharmonicity, the long free paths of sound waves, any electrons' heat and a film's interfaces are left out.", "known_error": "It usually reads low, and it failed its check on changes. For about 35 chalcogenide glasses and films at room temperature, it gave a median of about 0.75 of the measured value, and 0.6 to 1.15 for eight in ten. Most bulk selenides read about 0.7, as did Ge₂Sb₂Te₅, the best-measured film, while one laboratory's films and two Te-rich glasses mostly read high. It followed the changes among bulk Ge–Ga–Se glasses, but among like tellurides it did worse than assuming none. Other temperatures are unchecked, and many such glasses soften or crystallise below 600 K.", "numerical_tests": "In tests on about ten chalcogenide cells, another k-point moved the value at 300 K by up to 4%, and the recommended 500 eV by about 1% at most. Leaving out the Born charges' forces lowered it by 2 to 6%. VASP's force constants, with our own sum, gave 7% more in one cell. Twice the atoms moved GeSe₂'s by −1 ± 3%.", "cautions": ["Some of these results are doubtful; see the notes after them."], "at_300_k_w_per_m_k": 0.139, "its_standard_error_over_the_cells": 0.003, "by_cell_at_300_k_w_per_m_k": {"1": 0.147, "2": 0.136, "3": 0.135, "4": 0.131, "5": 0.148, "6": 0.136}, "thermal_diffusivity_at_300_k_mm2_per_s": 0.118, "by_temperature_w_per_m_k": {"100 K": 0.132, "150 K": 0.136, "200 K": 0.138, "250 K": 0.138, "300 K": 0.139, "400 K": 0.139, "500 K": 0.139, "600 K": 0.14}, "notes_on_the_results": {"cautions": ["In cells 1, 3 and 5, some interpolated modes away from Γ are imaginary, and are left out.", "Cell 2: Its response to a field was very uneven, or off by over 10% by the program's estimate, so it was run again without the field."]}}, "minimum_thermal_conductivity": {"method": "Cahill and Pohl's formula, for comparison, with the speeds of sound from Voigt's averages of VASP's r²SCAN+rVV10 elastic constants. For those a learned potential proposed how the ions follow a strain.", "known_error": "It reads high. For about 35 chalcogenides, the value at 300 K was a median 1.3 times the measured one, and 1.1 to 2.1 for eight in ten. Such cells' Young's moduli average about 14% under the measured ones, so the speeds are probably a little low.", "longitudinal_and_transverse_speeds_km_per_s": [2.18, 1.14], "at_300_k_w_per_m_k": 0.23, "at_high_temperature_w_per_m_k": 0.23}, "thermodynamics": {"method": "Our harmonic sums over the same r²SCAN+rVV10 modes of our DFT code, at constant volume.", "known_error": "They weren't checked against measurements. They leave out anharmonicity, expansion, the glass transition and the configurational entropy.", "heat_capacity_j_per_g_k": {"100 K": 0.176, "150 K": 0.194, "200 K": 0.202, "250 K": 0.206, "300 K": 0.208, "400 K": 0.21, "500 K": 0.211, "600 K": 0.212}, "vibrational_entropy_at_300_k_j_per_k_and_mole_of_atoms": 49.9, "zero_point_energy_mev_per_atom": 17.9}, "vibrations": {"method": "Our sums over the same harmonic r²SCAN+rVV10 modes and Allen–Feldman diffusivities of our DFT code, with the cells pooled. A participation ratio is 1 where all atoms share a mode's energy equally.", "known_error": "They weren't checked against measurements. In four cells of various glasses, VASP's wavenumbers agreed within about 5 cm⁻¹ (root mean square). So small a cell describes the lowest band poorly, and overstates a localised mode's participation ratio.", "columns": ["per cent of the modes", "their mean diffusivity in mm²/s", "per cent of the conductivity at 300 K", "their mean participation ratio at Γ"], "by_wavenumber_per_cm": {"0 to 20": [4.2, 0.436, 15.8, 0.43], "20 to 40": [13.6, 0.258, 30.4, 0.5], "40 to 60": [16.3, 0.175, 24.6, 0.47], "60 to 80": [15.8, 0.119, 16.1, 0.42], "80 to 100": [11.2, 0.071, 6.9, 0.31], "100 to 120": [6.1, 0.036, 1.9, 0.15], "120 to 140": [5.8, 0.031, 1.5, 0.13], "140 to 160": [7.1, 0.022, 1.3, 0.12], "160 to 180": [7.7, 0.015, 0.9, 0.11], "180 to 200": [6.9, 0.009, 0.5, 0.07], "200 to 220": [3.8, 0.004, 0.1, 0.04], "220 to 240": [1.1, 0.001, 0.0, 0.03], "240 to 260": [0.4, 0.0, 0.0, 0.02]}}, "run_times": ["r²SCAN+rVV10 relaxation, perturbation theory and Allen–Feldman sums in our DFT code, 6 runs (100 atoms): 2,899 to 3,416 s each on 16 vCPUs (AMD EPYC).", "r²SCAN+rVV10 relaxation, perturbation theory with a field and Allen–Feldman sums in our DFT code (100 atoms): 3,556 s on 16 vCPUs (AMD EPYC)."]}